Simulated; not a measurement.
{"formula": "LiLa2ReO6", "space_group": "P2_1/c", "property": "Bader charges", "method": {"name": "r²SCAN, with Bader's analysis of the density", "program": "our DFT code", "known_error": "In our tests on over 100 crystals, our DFT code's and VASP's mean charges of an element differed by 0.01 e in the median, and by about 0.3 e at most, in perchlorates, where our DFT code's match a calculation with all the electrons."}, "notes": ["A Bader charge is not an oxidation state: in a salt it's usually smaller, and in an alloy it also counts how the atoms share the space.", "Our own script averages the atoms' charges, and gives any maximum of the density on a bond between two like atoms of a non-metal or metalloid to those atoms.", "The values leave out spin–orbit coupling.", "The remaining notes are on the crystal's structure and ground state.", "The magnetic orders were compared without spin–orbit coupling, which is strong on Re, and can change which is lowest.", "r²SCAN can choose the wrong magnetic order, or give one to a crystal that really has none."], "caution": "The crystal's structure or ground state is in some doubt; see the notes after the results.", "structure": {"cell": {"a": 5.603, "b": 5.715, "c": 9.555, "beta": 125.19}, "sites": [["Li", "2a", 0, 0, 0], ["La", "4e", 0.2337, 0.0508, 0.747], ["Re", "2d", 0.5, 0, 0.5], ["O", "4e", 0.1653, 0.1995, 0.4541], ["O", "4e", 0.2637, 0.7224, 0.4551], ["O", "4e", 0.3449, 0.0192, 0.259]], "relaxed_in": "r²SCAN", "starting_structure": "a calculated one from the Materials Project"}, "values": {"mean_charges_e": {"Li": 0.91, "La": 2.16, "Re": 2.48, "O": -1.28}, "mean_basin_volumes_Å3": {"Li": 3.0, "La": 17.7, "Re": 10.0, "O": 12.8}}, "ground_state": {"method": "r²SCAN", "program": "our DFT code", "energy_above_hull_meV_per_atom": 35, "magnetic_order": "antiferromagnetic"}, "notes_on_the_results": {"notes": ["The remaining notes are on the crystal's structure and ground state.", "Without a U, the gap in r²SCAN of a compound with moments on an open d shell can be several times too narrow."]}, "run_times": {"this_property": ["Our DFT code, r²SCAN single point with Bader charges (40 atoms, 96 k-points, spin-polarised): 1.9 min on 16 vCPUs (AMD EPYC)."]}}